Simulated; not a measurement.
{"material": "VGe₂ on BP(001)", "family": "metallic compounds on III–V and II–VI semiconductors", "design": {"semiconductor": "BP", "face": "(001)", "contact": "VGe2"}, "name": "VGe₂ on BP(001)", "semiconductor": "BP", "semiconductor_face": "(001)", "contact": "VGe2", "contact_structure": "CrSi₂ type", "contact_space_group": "P6_222", "spin": "none, so any magnetic order is left out", "terminating_element": null, "segregated_element": null, "method": "Periodic cells of alternating semiconductor and contact, each with two interfaces and its own orientation of the contact, which takes the strain. The learned potential PET-MAD chose each cell's endings and arrangement. Our DFT code then relaxed all but the semiconductor's middle in r²SCAN (PAW, 480 eV). A barrier joins r²SCAN's Fermi level to the bulk's HSE06 band edges through the electrostatic potential in that middle, with spin–orbit coupling in the valence edge. It and the interface energy are means of the cell's two interfaces. The interface energy is against the bulk semiconductor and the strained contact, whose strain energy is the learned potential's, at the chemical potentials given, which are in the middle of any range that is left free, and against the pure element for any added atoms. That with no reservoir has each cell at the potentials that favour it least, of those that the two crystals allow. A relaxation has settled once its forces are under 0.12 eV/Å and the next step promises under 0.03 eV, or once they are under 0.35 eV/Å and two steps have gained under 0.03 eV.", "check_against_measurements": {"summary": "This method failed its comparison with measurements on such contacts. Against 47 published barriers of cleanly laid contacts on III–V crystals, nearly all pure metals and two on an antimony-covered face, it was 0.30 eV off (root mean square), and 0.19 eV too low on average. The difference between two contacts on one crystal was 0.22 eV off, which is worse than the 0.17 eV of predicting none, though the difference between two semiconductors under one metal did beat that. These compounds, the ordered alloys and interface energies are unchecked. So these values are this method's, and aren't known to be a real contact's.", "properties": {}}, "notes": ["with one cell, the barrier is that of the arrangement found, and another search could give a different one", "every interface is clean and at 0 K; the search lets the outer 3 to 4 Å of each crystal mix, which for a reactive metal can take up most or all of the contact, as that may be only 11 Å thick", "the search is short and can miss the lowest arrangement, and the barriers have no image lowering or band bending", "the k-mesh is shifted to leave out the zone's centre, so states at a band's very edge aren't sampled; a negative barrier means that the Fermi level lies in the band, and its size is rough", "VASP supplied the band edges' small steps from the k-mesh to the true extrema, and the spin–orbit shift"], "caution": "Some of these results are doubtful; see the notes after them.", "electron_barrier_eV": 0.91, "hole_barrier_eV": 1.04, "hse06_band_gap_eV": 1.95, "interface_energy_J_per_m2": 1.56, "interface_energy_with_no_reservoir_J_per_m2": 2.03, "values_are": "means over the cells", "cells_without_a_result": 0, "barrier_standard_error_eV": 0.14, "barrier_standard_error_is": "from the 0.14 eV by which such a contact's cells usually scatter", "chemical_potentials_against_the_elements_eV": {"B": -0.48, "P": -0.48, "V": -0.19, "Ge": -0.1}, "cells": [{"contact_face": "(10-10)", "contact_strains_percent": [0.6, -2.3], "area_angstrom2": 61.6, "formula": "B54Ge43P60V25", "electron_barrier_eV": 0.91, "hole_barrier_eV": 1.04, "interface_energy_J_per_m2": 1.56, "rough_electron_barriers_at_the_semiconductors_upper_and_lower_faces_from_the_field_in_its_middle_eV": [0.8, 1.01], "k_mesh": [4, 4, 1], "largest_force_eV_per_angstrom": 0.073, "relaxation_settled": true, "thickest_mixed_layer_angstrom": 0.0, "contact_atoms": 68, "contact_atoms_over_3.6_angstrom_from_the_semiconductors": 49, "structure_from_the_learned_potential": {"lattice_angstrom": [[6.409, 0.0, 0.0], [0.0, 9.614, 0.0], [-0.836, -1.409, 38.661]], "species": ["Ge", "Ge", "V", "V", "V", "V", "Ge", "Ge", "Ge", "Ge", "Ge", "Ge", "V", "V", "V", "P", "P", "P", "P", "P", "P", "B", "B", "B", "B", "B", "B", "P", "P", "P", "P", "P", "P", "B", "B", "B", "B", "B", "B", "P", "P", "P", "P", "P", "P", "B", "B", "B", "B", "B", "B", "P", "P", "P", "P", "P", "P", "B", "B", "B", "B", "B", "B", "P", "P", "P", "P", "P", "P", "B", "B", "B", "B", "B", "B", "P", "P", "P", "P", "P", "P", "B", "B", "B", "B", "B", "B", "P", "P", "P", "P", "P", "P", "B", "B", "B", "B", "B", "B", "P", "P", "P", "P", "P", "P", "B", "B", "B", "B", "B", "B", "P", "P", "P", "P", "P", "P", "B", "B", "B", "B", "B", "B", "P", "P", "P", "P", "P", "P", "Ge", "Ge", "V", "V", "V", "V", "Ge", "Ge", "Ge", "Ge", "Ge", "V", "V", "Ge", "Ge", "Ge", "Ge", "Ge", "Ge", "V", "V", "V", "V", "Ge", "Ge", "Ge", "Ge", "Ge", "Ge", "V", "V", "Ge", "Ge", "Ge", "Ge", "Ge", "Ge", "V", "V", "V", "V", "Ge", "Ge", "Ge", "Ge", "Ge", "Ge", "V", "V", "Ge", "Ge", "Ge", "Ge"], "cartesian_positions_angstrom": [[4.918, 5.768, -14.778], [4.897, 0.932, -14.72], [0.613, 7.002, -14.136], [0.628, 2.135, -14.109], [2.775, 9.35, -14.044], [2.811, 4.584, -14.017], [4.987, 3.342, -13.199], [4.954, 8.174, -13.141], [2.689, 6.928, -12.687], [2.576, 2.118, -12.448], [0.767, 0.015, -12.438], [0.827, 4.923, -12.423], [4.832, 5.64, -12.185], [4.84, 1.028, -12.137], [2.942, 5.168, -10.799], [4.835, 3.163, -10.464], [1.698, 3.16, -10.336], [4.788, 9.263, -10.173], [4.837, 6.846, -10.162], [1.545, 9.129, -10.138], [1.556, 6.855, -10.022], [0.015, 3.202, -9.245], [3.267, 3.207, -9.193], [3.192, 9.53, -9.069], [6.376, 9.495, -9.021], [6.374, 6.508, -8.976], [3.233, 6.514, -8.982], [6.41, 1.594, -8.044], [0.009, 4.796, -8.038], [3.216, 1.596, -8.025], [3.229, 4.808, -7.98], [3.199, 8.037, -7.802], [6.384, 8.019, -7.774], [1.602, 1.609, -6.873], [4.817, 1.597, -6.862], [1.598, 4.805, -6.857], [4.84, 4.802, -6.844], [1.593, 8.016, -6.71], [4.794, 8.02, -6.692], [1.603, 3.201, -5.711], [1.603, 6.384, -5.655], [1.605, 0.035, -5.658], [4.81, 3.196, -5.706], [4.808, 6.384, -5.649], [4.805, 0.034, -5.646], [3.203, 0.019, -4.523], [3.206, 3.204, -4.557], [3.204, 6.392, -4.525], [6.412, 0.017, -4.524], [6.412, 3.203, -4.555], [6.411, 6.396, -4.523], [3.205, 1.602, -3.399], [3.205, 4.807, -3.399], [3.205, 8.012, -3.399], [6.409, 1.602, -3.399], [6.409, 4.807, -3.399], [6.409, 8.012, -3.399], [4.807, 8.012, -2.266], [4.807, 1.602, -2.266], [4.807, 4.807, -2.266], [1.602, 8.012, -2.266], [1.602, 1.602, -2.266], [1.602, 4.807, -2.266], [4.807, 9.614, -1.133], [4.807, 3.205, -1.133], [4.807, 6.409, -1.133], [1.602, 9.614, -1.133], [1.602, 3.205, -1.133], [1.602, 6.409, -1.133], [0.0, 6.409, 0.0], [0.0, 0.0, 0.0], [0.0, 3.205, 0.0], [3.205, 6.409, 0.0], [3.205, 0.0, 0.0], [3.205, 3.205, 0.0], [0.0, 8.012, 1.133], [0.0, 1.602, 1.133], [0.0, 4.807, 1.133], [3.205, 8.012, 1.133], [3.205, 1.602, 1.133], [3.205, 4.807, 1.133], [1.602, 4.807, 2.266], [1.602, 8.012, 2.266], [1.602, 1.602, 2.266], [4.807, 4.807, 2.266], [4.807, 8.012, 2.266], [4.807, 1.602, 2.266], [1.602, 6.409, 3.399], [1.602, 0.0, 3.399], [1.602, 3.205, 3.399], [4.807, 6.409, 3.399], [4.807, 0.0, 3.399], [4.807, 3.205, 3.399], [3.219, 3.204, 4.538], [3.218, 6.406, 4.541], [3.218, 0.002, 4.541], [-0.014, 3.206, 4.527], [-0.014, 6.404, 4.53], [-0.014, 0.004, 4.532], [3.232, 4.799, 5.682], [3.217, 8.01, 5.675], [3.23, 1.608, 5.679], [-0.02, 4.798, 5.667], [-0.028, 8.008, 5.652], [-0.022, 1.614, 5.664], [1.595, 1.618, 6.739], [1.576, 8.01, 6.738], [1.598, 4.795, 6.746], [4.814, 8.007, 6.852], [4.821, 1.613, 6.877], [4.824, 4.794, 6.881], [1.565, 0.015, 7.82], [1.574, 6.396, 7.835], [1.613, 3.205, 7.866], [4.82, 9.606, 8.016], [4.82, 6.41, 8.026], [4.841, 3.202, 8.089], [3.114, 9.605, 8.977], [3.126, 6.398, 9.016], [0.067, 6.417, 9.106], [0.069, 9.608, 9.108], [3.136, 3.217, 9.112], [0.136, 3.201, 9.148], [2.75, 8.008, 10.036], [2.762, 1.554, 10.103], [2.754, 4.848, 10.161], [0.47, 8.017, 10.218], [0.418, 4.828, 10.284], [0.424, 1.573, 10.302], [4.279, 1.539, 11.933], [3.897, 8.48, 12.017], [6.188, 3.118, 12.221], [1.861, 5.459, 12.283], [1.894, 0.826, 12.3], [6.201, 7.899, 12.459], [4.129, 4.497, 12.513], [2.016, 3.163, 13.354], [1.992, 7.94, 13.462], [6.153, 5.572, 13.495], [6.117, 0.622, 13.528], [4.069, 6.745, 14.264], [4.072, 2.004, 14.377], [6.273, 3.117, 14.885], [1.927, 0.78, 14.89], [1.922, 5.521, 14.93], [6.226, 7.944, 14.987], [4.061, 9.172, 15.569], [4.1, 4.343, 15.549], [1.95, 7.949, 16.36], [1.936, 3.147, 16.349], [6.218, 0.757, 16.352], [6.217, 5.562, 16.359], [4.08, 6.752, 16.981], [4.079, 1.957, 17.018], [1.949, 0.735, 17.689], [1.959, 5.547, 17.697], [6.204, 7.964, 17.718], [6.21, 3.166, 17.694], [4.077, 9.169, 18.404], [4.08, 4.355, 18.405], [6.224, 0.746, 19.096], [6.223, 5.549, 19.09], [1.945, 7.962, 19.101], [1.939, 3.152, 19.09], [4.082, 1.945, 19.795], [4.082, 6.756, 19.798], [1.945, 0.75, 20.473], [1.946, 5.56, 20.469], [6.217, 3.149, 20.471], [6.213, 7.956, 20.481], [4.084, 9.165, 21.173], [4.077, 4.343, 21.155], [1.915, 3.149, 21.869], [1.927, 7.979, 21.88], [6.242, 0.751, 21.884], [6.222, 5.55, 21.86], [4.08, 1.957, 22.516], [4.075, 6.759, 22.536], [6.214, 3.109, 23.369], [6.199, 7.942, 23.31], [1.975, 0.804, 23.341], [1.955, 5.585, 23.249]]}, "structure_relaxed_in_r2scan": {"lattice_angstrom": [[6.409, 0.0, 0.0], [0.0, 9.614, 0.0], [-0.869, -1.401, 38.704]], "species": ["Ge", "Ge", "V", "V", "V", "V", "Ge", "Ge", "Ge", "Ge", "Ge", "Ge", "V", "V", "V", "P", "P", "P", "P", "P", "P", "B", "B", "B", "B", "B", "B", "P", "P", "P", "P", "P", "P", "B", "B", "B", "B", "B", "B", "P", "P", "P", "P", "P", "P", "B", "B", "B", "B", "B", "B", "P", "P", "P", "P", "P", "P", "B", "B", "B", "B", "B", "B", "P", "P", "P", "P", "P", "P", "B", "B", "B", "B", "B", "B", "P", "P", "P", "P", "P", "P", "B", "B", "B", "B", "B", "B", "P", "P", "P", "P", "P", "P", "B", "B", "B", "B", "B", "B", "P", "P", "P", "P", "P", "P", "B", "B", "B", "B", "B", "B", "P", "P", "P", "P", "P", "P", "B", "B", "B", "B", "B", "B", "P", "P", "P", "P", "P", "P", "Ge", "Ge", "V", "V", "V", "V", "Ge", "Ge", "Ge", "Ge", "Ge", "V", "V", "Ge", "Ge", "Ge", "Ge", "Ge", "Ge", "V", "V", "V", "V", "Ge", "Ge", "Ge", "Ge", "Ge", "Ge", "V", "V", "Ge", "Ge", "Ge", "Ge", "Ge", "Ge", "V", "V", "V", "V", "Ge", "Ge", "Ge", "Ge", "Ge", "Ge", "V", "V", "Ge", "Ge", "Ge", "Ge"], "cartesian_positions_angstrom": [[4.974, 5.741, -14.839], [4.94, 0.926, -14.785], [0.657, 6.99, -14.158], [0.679, 2.1, -14.101], [2.823, 9.35, -14.017], [2.901, 4.596, -13.949], [5.062, 3.298, -13.208], [4.989, 8.147, -13.207], [2.705, 6.935, -12.712], [2.599, 2.129, -12.462], [0.792, 0.047, -12.453], [0.833, 5.018, -12.391], [4.79, 5.61, -12.244], [4.853, 1.003, -12.195], [2.913, 5.136, -10.824], [4.811, 3.146, -10.454], [1.687, 3.114, -10.319], [4.786, 9.267, -10.178], [4.835, 6.835, -10.195], [1.529, 9.152, -10.126], [1.548, 6.848, -10.017], [-0.004, 3.19, -9.248], [3.257, 3.18, -9.176], [3.188, 9.536, -9.071], [6.365, 9.503, -9.021], [6.358, 6.511, -8.984], [3.207, 6.526, -8.989], [6.4, 1.593, -8.034], [-0.002, 4.798, -8.04], [3.213, 1.587, -8.009], [3.218, 4.813, -7.992], [3.201, 8.041, -7.814], [6.38, 8.018, -7.781], [1.597, 1.601, -6.866], [4.81, 1.589, -6.851], [1.594, 4.805, -6.864], [4.823, 4.807, -6.852], [1.594, 8.012, -6.716], [4.789, 8.025, -6.696], [1.6, 3.202, -5.715], [1.601, 6.384, -5.659], [1.601, 0.027, -5.658], [4.806, 3.201, -5.71], [4.804, 6.386, -5.652], [4.805, 0.029, -5.64], [3.201, 0.018, -4.521], [3.203, 3.204, -4.558], [3.202, 6.391, -4.524], [6.41, 0.014, -4.521], [6.409, 3.204, -4.557], [6.409, 6.396, -4.525], [3.205, 1.602, -3.399], [3.205, 4.807, -3.399], [3.205, 8.012, -3.399], [6.409, 1.602, -3.399], [6.409, 4.807, -3.399], [6.409, 8.012, -3.399], [4.807, 8.012, -2.266], [4.807, 1.602, -2.266], [4.807, 4.807, -2.266], [1.602, 8.012, -2.266], [1.602, 1.602, -2.266], [1.602, 4.807, -2.266], [4.807, 9.614, -1.133], [4.807, 3.205, -1.133], [4.807, 6.409, -1.133], [1.602, 9.614, -1.133], [1.602, 3.205, -1.133], [1.602, 6.409, -1.133], [0.0, 6.409, 0.0], [0.0, 0.0, 0.0], [0.0, 3.205, 0.0], [3.205, 6.409, 0.0], [3.205, 0.0, 0.0], [3.205, 3.205, 0.0], [0.0, 8.012, 1.133], [0.0, 1.602, 1.133], [0.0, 4.807, 1.133], [3.205, 8.012, 1.133], [3.205, 1.602, 1.133], [3.205, 4.807, 1.133], [1.602, 4.807, 2.266], [1.602, 8.012, 2.266], [1.602, 1.602, 2.266], [4.807, 4.807, 2.266], [4.807, 8.012, 2.266], [4.807, 1.602, 2.266], [1.602, 6.409, 3.399], [1.602, 0.0, 3.399], [1.602, 3.205, 3.399], [4.807, 6.409, 3.399], [4.807, 0.0, 3.399], [4.807, 3.205, 3.399], [3.219, 3.21, 4.538], [3.218, 6.412, 4.542], [3.218, 0.005, 4.539], [-0.015, 3.211, 4.528], [-0.016, 6.411, 4.531], [-0.016, 0.007, 4.533], [3.227, 4.809, 5.679], [3.216, 8.02, 5.676], [3.228, 1.612, 5.674], [-0.023, 4.808, 5.665], [-0.028, 8.015, 5.657], [-0.021, 1.62, 5.661], [1.596, 1.625, 6.737], [1.578, 8.023, 6.744], [1.593, 4.811, 6.744], [4.811, 8.019, 6.857], [4.818, 1.621, 6.868], [4.816, 4.808, 6.876], [1.571, 0.03, 7.832], [1.574, 6.414, 7.84], [1.599, 3.218, 7.852], [4.827, 9.627, 8.011], [4.813, 6.418, 8.024], [4.822, 3.213, 8.07], [3.13, 9.628, 8.984], [3.116, 6.418, 9.028], [0.07, 6.423, 9.097], [0.079, 9.625, 9.114], [3.11, 3.24, 9.093], [0.114, 3.212, 9.128], [2.773, 8.043, 10.057], [2.753, 1.584, 10.08], [2.714, 4.862, 10.16], [0.477, 8.025, 10.219], [0.426, 4.83, 10.246], [0.431, 1.601, 10.286], [4.267, 1.5, 11.944], [3.981, 8.477, 12.051], [6.187, 3.079, 12.264], [1.828, 5.449, 12.316], [1.878, 0.732, 12.296], [6.266, 7.814, 12.484], [4.079, 4.42, 12.745], [1.986, 3.096, 13.402], [2.046, 7.903, 13.487], [6.154, 5.497, 13.57], [6.098, 0.547, 13.567], [4.096, 6.709, 14.329], [4.095, 1.996, 14.403], [6.293, 3.094, 14.938], [1.942, 0.729, 14.912], [1.932, 5.482, 14.966], [6.256, 7.913, 15.019], [4.095, 9.139, 15.614], [4.109, 4.31, 15.593], [1.983, 7.922, 16.36], [1.965, 3.11, 16.369], [6.235, 0.732, 16.365], [6.224, 5.524, 16.367], [4.105, 6.726, 17.051], [4.102, 1.928, 17.073], [1.967, 0.724, 17.731], [1.97, 5.534, 17.739], [6.24, 7.927, 17.757], [6.238, 3.126, 17.738], [4.1, 9.142, 18.42], [4.103, 4.332, 18.428], [6.245, 0.734, 19.126], [6.241, 5.538, 19.12], [1.964, 7.93, 19.134], [1.961, 3.121, 19.123], [4.099, 1.928, 19.812], [4.101, 6.734, 19.81], [1.969, 0.734, 20.514], [1.97, 5.542, 20.499], [6.232, 3.116, 20.507], [6.232, 7.926, 20.513], [4.106, 9.143, 21.194], [4.098, 4.323, 21.189], [1.929, 3.149, 21.915], [1.945, 7.977, 21.92], [6.262, 0.728, 21.917], [6.248, 5.521, 21.892], [4.103, 1.939, 22.533], [4.093, 6.74, 22.574], [6.239, 3.095, 23.444], [6.219, 7.942, 23.325], [1.985, 0.771, 23.36], [1.974, 5.556, 23.275]]}}], "notes_on_the_results": {"notes": ["in cell 1 the two interfaces together are rich in the semiconductor's anions, as the search could choose among a face's endings and add atoms; a real contact with fewer to draw on could have another barrier", "the search could add or remove atoms at the chemical potentials given, as if from a reservoir, and the interface energy includes what that gained; had the two crystals been their only source, with pure elements left over, the same cells would give 2.03 J/m², or less if those elements reacted in turn"]}, "run_times": ["structure search with the learned potential PET-MAD (182 atoms): 738 s on 16 vCPUs (Intel Xeon).", "r²SCAN relaxation in our DFT code (182 atoms): 324 s on 16 vCPUs (Intel Xeon).", "r²SCAN single point in our DFT code (182 atoms): 1,143 s on 16 vCPUs (AMD EPYC)."]}